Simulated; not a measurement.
{"formula": "Y2Mo4O15", "space_group": "P2_1/c", "property": "the gap, split-off energies, and Rashba and valley splittings of an insulator", "method": {"name": "a study of the band edges with spin–orbit coupling, starting from the crystal as relaxed in r²SCAN", "program": "dft", "settings": {"functional": "r2SCAN"}, "run_in": "r²SCAN with spin–orbit coupling", "as_run": ["The DFT code calculated the crystal again in r²SCAN with spin–orbit coupling, self-consistently and with no atom moved."], "in_general": "The DFT code finds the band edges self-consistently with spin–orbit coupling, on the ground state's structure. A Rashba or other linear coefficient is half the slope at which the spins' branches part, from where time reversal joins them. In r²SCAN, split-off energies lie typically 5% under the measurements in Carrier and Wei (arXiv:cond-mat/0403409). One giant Rashba splitting matches Sakano's photoemission (arXiv:1205.3005). The gaps are too narrow. The DFT code gives the levels and spins. Our own scripts take their differences and slopes, and take the crystal field out of a split-off energy by Hopfield's model."}, "notes": ["The DFT code calculated the crystal again in r²SCAN with spin–orbit coupling, self-consistently and with no atom moved.", "The crystal has an inversion, which with time reversal keeps every level twofold, so no band's spins are split."], "values": {"band_gap_with_spin–orbit_coupling_in_r²SCAN_in_eV": 3.76, "split-off_energy_of_the_valence_edge_in_r²SCAN_in_eV": null, "spin_splitting_at_the_valence_edge_in_r²SCAN_in_meV": 0, "linear_coefficient_of_the_valence_edge's_spin_splitting_in_r²SCAN_in_eV_Å": 0, "share_of_Rashba's_pattern_in_the_valence_edge's_spins_in_r²SCAN_in_%": 0, "share_of_the_valence_edge's_spins_on_one_axis_in_r²SCAN_in_%": null, "overall_share_of_the_valence_edge's_spins_on_one_axis_in_r²SCAN_in_%": null, "split-off_energy_of_the_conduction_edge_in_r²SCAN_in_eV": null, "spin_splitting_at_the_conduction_edge_in_r²SCAN_in_meV": 0, "linear_coefficient_of_the_conduction_edge's_spin_splitting_in_r²SCAN_in_eV_Å": 0, "share_of_Rashba's_pattern_in_the_conduction_edge's_spins_in_r²SCAN_in_%": 0, "share_of_the_conduction_edge's_spins_on_one_axis_in_r²SCAN_in_%": null, "overall_share_of_the_conduction_edge's_spins_on_one_axis_in_r²SCAN_in_%": null, "valley_splitting_of_the_valence_edge_in_r²SCAN_in_meV": 0}, "structure": {"cell": {"a": 6.818, "b": 9.605, "c": 10.587, "beta": 105.27}, "sites": [["Y", "4e", 0.2892, 0.0231, 0.7246], ["Mo", "4e", 0.1196, 0.0962, 0.1551], ["Mo", "4e", 0.4195, 0.7435, 0.9893], ["O", "2a", 0, 0, 0], ["O", "4e", 0.0523, 0.0292, 0.2914], ["O", "4e", 0.1108, 0.2227, 0.6461], ["O", "4e", 0.2557, 0.6352, 0.3843], ["O", "4e", 0.2814, 0.6529, 0.0821], ["O", "4e", 0.3767, 0.0567, 0.1812], ["O", "4e", 0.3802, 0.168, 0.9006], ["O", "4e", 0.4791, 0.1266, 0.6039]], "relaxed_in": "r²SCAN", "starting_structure": "a measured one from the Crystallography Open Database"}, "notes_on_the_results": {"notes": ["Band gap with the coupling: 3.76 eV, indirect, from the zone-boundary point k = (0.5, 0, 0) to Γ, against 3.76 eV without it. At the valence edge's k-point the direct gap is only 57 meV wider. Here k is in the reciprocal axes of the conventional cell.", "Without the coupling, neither edge is a threefold level that lies clear of the other bands, so no split-off energy is given."]}, "run_times": {"this_calculation": ["r²SCAN+SOC single point with band energies (42 atoms, 20 k-points, with a search for the band edges over many further k-points): 67 s on 16 vCPUs (AMD EPYC)."]}}